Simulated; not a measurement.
{"formula": "Ni3Zn3Ge", "space_group": "R-3m", "property": "plasma frequency and Fermi velocity", "method": {"name": "r²SCAN", "program": "The DFT code and BoltzTraP2 26.3.1", "known_error": "In our tests on 28 metals, its plasma frequencies missed the measured ones by 13% in the median and were mostly too high, most of all in the magnets Fe and FeSn, at 1.7 and 2.6 times the measured."}, "notes": ["BoltzTraP2 interpolated the bands from 1834 irreducible k-points. The sums over the Fermi surface are at 300 K, without spin–orbit coupling. The plasma frequency is Drude's, unscreened. All electrons are taken to have one mean free path λ, which isn't calculated. Correlations that make electrons heavier are left out."], "values": {"plasma_frequency_eV": 5.24, "rms_fermi_velocity_1e5_m_per_s": 5.55, "resistivity_times_mean_free_path_1e-16_ohm_m2": 10.6, "lowest_plasma_frequency_eV": 5.21, "highest_plasma_frequency_eV": 5.31, "resistivity_times_mean_free_path_along_best_axis_1e-16_ohm_m2": 10.3, "resistivity_times_mean_free_path_along_worst_axis_1e-16_ohm_m2": 10.7}, "structure": {"cell": {"a": 7.956, "c": 4.965}, "sites": [["Ni", "9d", 0.5, 0, 0.5], ["Zn", "9e", 0.5, 0, 0], ["Ge", "3a", 0, 0, 0]], "relaxed_in": "r²SCAN", "starting_structure": "a calculated one from the Alexandria database"}, "ground_state": {"method": "r²SCAN", "program": "dft", "energy_above_hull_meV_per_atom": 52, "magnetic_order": "none"}, "notes_on_the_results": {"notes": ["The plasma frequency is 5.21 eV in the ab plane and 5.31 along c, with a root mean square of 5.24. On their own k-mesh, these sums have 0.44 states per eV and atom at the Fermi level.", "The resistivity times λ is 10.7 × 10⁻¹⁶ Ω m² in the ab plane and 10.3 along c, with a harmonic mean of 10.6."]}, "run_times": {"this_property": ["r²SCAN single point with band energies, 2 runs (7 atoms, 8×8×8 k-mesh): 18 s (bands at 116 k-points) and 27 s (bands at 288 k-points) on 4 vCPUs (AMD EPYC).", "r²SCAN single point with band energies, 5 runs (7 atoms, 8×8×8 k-mesh): from 11 s (bands at 320 k-points) to 14 s (bands at 1,834 k-points) on 16 vCPUs (AMD EPYC), summing to 60 s.", "BoltzTraP2, band interpolation and Boltzmann transport, 4 runs (7 atoms, 4 bands): from 12 s (116 irreducible k-points) to 29 s (1,834 irreducible k-points) on 4 vCPUs (AMD EPYC), summing to 66 s.", "Together these used 23 vCPU-minutes."]}}